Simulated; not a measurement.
{"material": "amorphous SiO₂/largely crystalline HfO₂ with an oxide layer of 75% Sr and 25% Lu", "family": "dipole layers between amorphous silica and largely crystalline hafnia", "design": {"dopant": "Sr", "codopant": "Lu", "share": 25}, "added_cations_1e14_per_cm2": {"Lu": 1.81, "Sr": 5.44}, "method": "Learned potentials made this structure. NEP89 quenched the two films, and PET-MAD relaxed them, and then, with every mass set to 25 u, melted the middle of the stack at 5000 K, held it at 3200 K for 4.5 ps, cooled it to 1400 K in 9 ps and then to 100 K, and relaxed it. r²SCAN in our DFT code at 500 eV (PAW, Γ point, dipole correction) then relaxed it for up to 12 steps, towards 0.12 eV/Å. Atoms tagged 0 stayed where the potentials put them, and those tagged 2 moved as one body. The undoped stacks' and crystalline oxides' values were calculated beforehand in our DFT code, with the same PAW files. A threshold shift is the vacuum step of a blank, which is the same stack with a layer of HfO₂, less this stack's.", "check_against_measurements": {"summary": "This method missed its check against measured shifts twice. At first, against the stack with no layer, only three of La, Al, Y, Mg and Sc had the right sign, where four were asked. The blank was brought in after that, and Ti, Ta, Sr and three lanthanides were tried, the last with Y standing in for them in the melt. Differences between layers were then 0.32 V off (root mean square), where 0.25 was allowed and predicting no change gives 0.44. Against the blank, ten of the 11 shifts were too negative, and two of the three measured as positive weren't reproduced. The most negative shift was about twice the largest reported for it, and for the four new elements with negative measured shifts, differences were no better than predicting none. So the check supports a large change's direction, and not its size. Most measured doses are unknown, and two values are inferred from abstracts. The other elements, and the gap, thickness and energy, are unchecked.", "properties": {"threshold shift": {"bar": "missed, with differences between layers 0.32 V off, where 0.25 was allowed and predicting no change gives 0.44, and two of three measured positive shifts not reproduced", "least_change_taken_as_resolved": "0.75 V"}}}, "limits": "There is no silicon channel, gate metal or fixed charge, and the layer was put at the interface by hand. The potentials have no explicit long-range electrostatics. PET-MAD's energies favour large dipoles more than r²SCAN's do, so it probably exaggerates differences between layers. The slab's free faces can set its gap. The melt's height is fixed by an assumed volume for each oxide, which the added thickness mostly repeats.", "zero_of_the_shifts": "The blank only adds HfO₂ to HfO₂, which should shift nothing, yet its vacuum step lies 0.26 ± 0.05 V from that of the stack with no layer, for an unknown cause. So the zero of these shifts is unsure by about that much, and those from the blank were mostly more negative than the measured ones.", "cells": 128, "threshold_shift_V": {"mean": -1.041, "standard_error": 0.085}, "added_thickness_angstrom": {"mean": 2.525, "standard_error": 0.023}, "slab_gap_r2SCAN_plus_HSE06_opening_eV": {"mean": 4.745, "standard_error": 0.05}, "energy_per_cation_from_crystalline_oxide_eV": {"mean": -0.833, "standard_error": 0.029}, "single_cells_shifts_V": [-0.05, -1.1, 0.21, -1.83, -2.61, -0.18, -0.79, -1.52, -1.39, -0.55, -2.25, -1.7, -2.2, -0.86, -1.75, -0.89, -1.89, -1.96, 0.23, 0.16, -1.83, -0.73, -0.04, -0.32, -0.54, -0.61, -0.42, -1.24, -1.67, -0.34, 0.34, -2.81, -0.82, -1.34, -1.12, -0.62, -1.78, -3.17, -0.97, -1.38, -0.72, -0.84, -2.6, -0.68, -0.31, -0.51, -0.44, 0.06, 0.85, 0.4, -1.95, -0.51, -0.1, -0.52, -0.83, -1.98, -1.7, -1.04, -1.99, -1.41, 0.86, -1.33, -0.34, -1.15, -0.92, 1.4, 0.18, -1.19, -0.86, -0.65, -0.12, -0.45, -0.18, -1.81, 0.03, -2.34, -1.38, -1.83, -1.56, -1.46, -0.83, -2.11, -2.69, -1.62, -0.62, -0.23, 0.53, 1.04, -1.69, -1.5, -3.06, -2.47, -1.42, -1.22, -1.63, -1.49, -0.17, -0.59, -0.57, -0.43, -2.8, -0.71, -1.35, -3.29, -0.29, -0.98, -0.88, -3.44, -1.15, 0.37, -1.73, -1.1, -1.45, -2.14, -0.68, -0.03, -0.05, -1.06, -2.48, 0.41, -1.34, -2.46, 0.31, -2.27, -1.23, -0.38, -0.22, -1.71], "report": "Means over 128 cells, each ± its standard error. Learned potentials melted, quenched and relaxed them, and r²SCAN relaxed their middles further.\nThreshold shift from the blank: −1.04 ± 0.08 V. Single cells scatter by 0.96 V, with quartiles of −1.70, −0.98 and −0.37 V.\nThat is a dipole of −0.38 ± 0.03 D for each added cation, counted positive where the hafnia's side is positive.\nFrom the stack with no layer, the shift would be −0.78 ± 0.09 V. The check against measurements didn't settle which zero is better.\nFormal ionic charges on the same atoms, with no electronic screening, would give −1.06 ± 0.31 V from the blank.\nIn 4 of the cells, HSE06 at fixed atoms moves the shift by −0.01 ± 0.03 V. That isn't included.\nNo measured shift was compared for Lu.\nMeasured with Sr alone, in other stacks: the most negative of five caps of unknown dose (Kirsch et al., Applied Physics Letters, 2008), whose shifts were 0.25 to 0.6 V in size (Sivasubramani et al., VLSI Symposium 2007).\nLu: effective coordination number 5.2, with Lu–O bonds of 2.20 Å. Of its oxygens, 46% also bind Si and 58% Hf. Its depths have a standard deviation of 1.9 Å.\nSr: effective coordination number 5.1, with Sr–O bonds of 2.53 Å. Of its oxygens, 57% also bind Si and 52% Hf. Its depths have a standard deviation of 2.2 Å.\nAgainst the stack with no layer, Si–O–Si bridges change by −2.3 ± 0.2 a cell, and oxygens on just one Si by +4.7 ± 0.4. Against the blank, whose HfO₂ itself opens about two bridges, they change by −0.2 ± 0.2 and +0.6 ± 0.4.\nThickness added to the stack with no layer: +2.53 ± 0.02 Å. The melt was held 2.56 Å taller, by an assumed 35.2 Å³ for each added cation with its oxygen, so this thickness mostly repeats an input.\nGap of the whole slab: 4.74 ± 0.05 eV, against 5.09 in the blank. It is r²SCAN's mean of 3.70 eV, plus the 1.05 eV that HSE06 adds in 4 of the cells.\nIn r²SCAN the highest filled state lies 93% on O, with 26% in the two unmelted outer layers. In r²SCAN the lowest empty state lies 54% on O, 26% on Hf, 10% on Si, 7% on Sr, with 52% in the two unmelted outer layers. A state's shares are as our DFT code divides it among the atoms, and another division would give other shares.\nEnergy to take in a cation from Lu₂O₃ (space group 206, relaxed in r²SCAN in VASP) and SrO (space group 225, relaxed in r²SCAN in VASP): −0.83 ± 0.03 eV. It includes what the fast quench leaves in the glass.\nr²SCAN's root mean square force on the melted atoms was 0.25 eV/Å before it relaxed them. The largest force left in a cell has a median of 0.10 eV/Å, and is at most 1.73.", "run_times": ["melt and quench of 2 cells with the learned potential PET-MAD, 64 runs (161 atoms): 2,335 to 5,266 s each on 4 vCPUs (AMD EPYC, Intel Xeon).", "r²SCAN relaxation in our DFT code, 128 runs (161 atoms): 110 to 1,275 s each on 16 vCPUs (AMD EPYC, Intel Xeon).", "HSE06 single point in our DFT code, 4 runs (161 atoms): 382 to 676 s each on 16 vCPUs (AMD EPYC)."]}